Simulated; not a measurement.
{"formula": "InTiSe2", "space_group": "R3m", "property": "relaxed structure and formation energy", "method": {"name": "r²SCAN", "program": "dft", "known_error": "On compounds other than oxides and halides in our tests, it missed measured formation enthalpies by 0.06 eV per atom and volumes by 1.6% on average. Its competing phases and elements may have used any of our builds. Put on one zero, their energies agreed within 0.13 meV per atom in nine of ten, but about one magnetic run in fifty ended in another state."}, "notes": ["A learned potential took the relaxation's first steps, and DFT finished it. No distortion of lower symmetry was looked for, except any that an order of spins or orbitals brings, so the crystal may be unstable against one.", "The hull is built from a list of measured and predicted phases of these elements, in the same method. Most of those were relaxed by a learned potential and then loosely by DFT, which in a few left the potential's cell as it was.", "In our tests the cohesive energies of 22 transition metals missed by 0.4 eV per atom on average, and a compound carries its elements' errors in proportion.", "The states at the Fermi level are averaged over about 0.1 eV.", "A label such as Se1 counts that element's sites, in the structure's order.", "Our list of phases has no other structure of this formula, so none was compared.", "This is the lowest state found from six collinear starts."], "structure": {"cell": {"a": 3.553, "c": 25.683}, "sites": [["In", "3a", 0, 0, 0], ["Ti", "3a", 0, 0, 0.1636], ["Se", "3a", 0, 0, 0.5567], ["Se", "3a", 0, 0, 0.7702]], "relaxed_in": "r²SCAN", "before_relaxation": {"source": "a calculated one from the Alexandria database", "space_group": "R3m", "cell": {"a": 3.569, "c": 25.248}, "sites": [["In", "3a", 0, 0, 0], ["Ti", "3a", 0, 0, 0.164], ["Se", "3a", 0, 0, 0.5589], ["Se", "3a", 0, 0, 0.769]]}}, "values": {"formation_energy_eV_per_atom": -0.963, "energy_above_hull_meV_per_atom": 61, "cohesive_energy_eV_per_atom": 4.0, "band_gap_eV": 0.0, "states_at_fermi_level_per_eV_per_atom": 0.58, "unenhanced_sommerfeld_coefficient_mJ_per_K2_per_mol_of_atoms": 1.36, "density_g_per_cm3": 5.69, "volume_Å3_per_atom": 23.4, "magnetic_order": "none", "dimensions_of_bonding": 3, "is_polar": true, "nearest_neighbours_Å": {"Ti–Se": 2.56, "In–Se": 3.36}, "neighbours": {"In": "6 Se (3 at 3.36 and 3 at 3.49 Å) and 6 In at 3.55 Å", "Ti": "6 Se (3 at 2.56 and 3 at 2.57 Å) [TiSe₆ octahedron]", "Se1": "3 Ti at 2.56 Å and 3 In at 3.49 Å", "Se2": "3 Ti at 2.57 Å and 3 In at 3.36 Å"}, "shortest_distances_of_other_pairs_Å": {"Ti–Ti": 3.55}, "lowest_mixture_of_other_formulas": [{"formula": "Ti3Se4", "space_group": "P6_3/m", "share_of_atoms": 0.583, "formation_energy_eV_per_atom": -1.366, "structure_is_from": "the Materials Project"}, {"formula": "InSe", "space_group": "P6_3/mmc", "share_of_atoms": 0.333, "formation_energy_eV_per_atom": -0.682, "structure_is_from": "the Materials Project"}, {"formula": "In", "share_of_atoms": 0.083}], "energy_above_that_mixture_meV_per_atom": 61}, "notes_on_the_results": {"notes": ["Through its 6 Se, In shares a face with 1 Ti, edges with 6 In and 3 Ti, and corners with 9 Ti. Through its 6 Se, Ti shares a face with 1 In, edges with 3 In and 6 Ti, and corners with 9 In.", "The formation energy is relative to tetragonal In, ω-Ti (lower in r²SCAN than its usual form) and trigonal Se."]}, "run_times": {"relaxation_and_ground_state": ["The learned potential PET-MAD, first guess at the structure, which DFT may not use (4 atoms): 10 s on 4 vCPUs (AMD EPYC).", "r²SCAN single point, 7 runs: from 8 s (4 atoms, 100 k-points, spin-polarised) to 20 s (8 atoms, 200 k-points, spin-polarised, light settings) on 4 vCPUs (Intel Xeon), summing to 89 s.", "r²SCAN single point, 2 runs (8 atoms, spin-polarised, light settings): 7 s (200 k-points) and 15 s (216 k-points) on 16 vCPUs.", "r²SCAN relaxation, 10 runs: from 11 s (4 atoms, 512 k-points, spin-polarised, 7 steps) to 2.2 min (4 atoms, 2,700 k-points, spin-polarised, 6 steps) on 16 vCPUs, summing to 7.4 min.", "r²SCAN single point with band energies (4 atoms, 578 k-points, bands at 267 k-points): 32 s on 4 vCPUs (Intel Xeon).", "Together these used 2.2 vCPU-hours."]}}